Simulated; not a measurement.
{"formula": "Fe2Rh4Ir3", "space_group": "C2/m", "property": "magnetic ground state among collinear orders", "method": {"name": "r²SCAN", "program": "dft", "known_error": "On metals of V to Ni other than oxides and halides in our tests, it told rightly whether a magnet has a net moment or is an antiferromagnet in 82 of 96, made strong magnets' net moments 14% too large on average, and gave moments to 13 of 22 that have no magnetic order. Its competing phases and elements may have used any of our builds. Put on one zero, their energies agreed within 0.13 meV per atom in nine of ten, but about one magnetic run in fifty ended in another state."}, "notes": ["The moments are spins alone, and a site's is that within a sphere whose radius is about 0.4 of its atom's shortest bond.", "A label such as Rh1 counts that element's sites, in the structure's order.", "The values with spin–orbit coupling rest on a further run, with no atom moved and the spins started along c. All the others leave it out.", "r²SCAN puts the magnetic metals Cr, Fe and Co too low in energy beside many of their compounds, so one that has been made can seem unstable, most of all where that element is among its competing phases.", "Plain r²SCAN's moments in the antiferromagnetic metals that we tested were about right where the measured ones are large, but 1 to 2 μB too high where those are about 2 μB or less. Plain r²SCAN also gives moments, small or large, to many metals that have no magnetic order."], "caution": "Some of these results are doubtful; see the notes after them.", "structure": {"cell": {"a": 8.477, "b": 3.794, "c": 8.031, "beta": 108.55}, "sites": [["Fe", "4i", 0.3346, 0, 0.7785], ["Rh", "4i", 0.0003, 0, 0.6708], ["Rh", "4i", 0.333, 0, 0.1108], ["Ir", "2a", 0, 0, 0], ["Ir", "4i", 0.3345, 0, 0.4481]], "relaxed_in": "r²SCAN", "starting_structure": "a calculated one from the Alexandria database"}, "values": {"magnetic_order": "antiferromagnetic", "kind_of_order_is_decided_in_this_method": true, "net_moment_μB_per_formula_unit": 0.0, "site_moments_μB": {"Fe": [3.26, -3.26], "Rh1": [0.2, -0.2], "Rh2": [0.05, -0.05]}, "with_spin_orbit": {"sizes_of_spin_moments_μB": {"Fe": 3.25, "Rh": {"from": 0.05, "to": 0.2}}}, "without_it_on_the_same_k_points": {"sizes_of_spin_moments_μB": {"Fe": 3.26, "Rh": {"from": 0.05, "to": 0.21}}}, "list_of_orders": [{"order": "the ground state's order (spins opposed in all of the Fe–Fe pairs at 3.77 Å, none at 3.81 Å, half at 4.64 Å, all at 7.08 Å and 2/3 at 7.11 Å)", "energy_meV_per_magnetic_atom": -75}, {"order": "spins opposed in none of the Fe–Fe pairs at 3.77 Å, none at 3.81 Å, 1/4 at 4.64 Å, none at 7.08 Å and half at 7.11 Å", "energy_meV_per_magnetic_atom": -34}, {"order": "spins opposed in none of the Fe–Fe pairs at 3.77 Å, all at 3.81 Å, half at 4.64 Å, half at 7.08 Å and half at 7.11 Å", "energy_meV_per_magnetic_atom": -31}, {"order": "spins opposed in all of the Fe–Fe pairs at 3.77 Å, none at 3.81 Å, 1/4 at 4.64 Å, all at 7.08 Å and 1/6 at 7.11 Å", "energy_meV_per_magnetic_atom": -27}, {"order": "parallel spins", "energy_meV_per_magnetic_atom": 0}]}, "ground_state": {"method": "r²SCAN", "program": "dft", "energy_above_hull_meV_per_atom": 20}, "notes_on_the_results": {"notes": ["By their coarse meshes of k-points, the list's energies can be several meV off.", "Spins are opposed in all of the Fe–Fe pairs at 3.76 Å and in none at 3.79 Å. The spins form alternating (001) layers, 3.4 to 4.2 Å apart.", "This is the lowest state found from 13 collinear starts. The list's distances and energies, per Fe, are from rougher runs with fewer k-points, on the structure relaxed from parallel spins. With the two compared states relaxed and with the full k-points, this state lies 78 meV per Fe below parallel spins. The list leaves out further states, from −21 up."]}}